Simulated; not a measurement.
{"formula": "U2O(PO4)2", "space_group": "Cmce", "property": "a calculation that gave no result", "of": {"calculation": "the phonons' Boltzmann equation", "settings": {"functional": "r2SCAN+U", "temperature": 300, "grain": 100}}, "method": {"name": "the phonons' Boltzmann equation, for the crystal as relaxed in r²SCAN+U (U = 1 eV on uranium)", "program": "dft"}, "notes": ["The remaining notes are on the crystal's structure and ground state.", "The ground state's moments on uranium are the spins alone, without the orbital moments that spin–orbit coupling brings. The real moments on uranium, and their order, may be quite different, or they may vanish.", "In our tests on UO₂, CeO₂ and CeF₃, the gap in r²SCAN+U was about 1 to 3 eV too narrow (against the measured gaps in Chen and Kaltsoyannis, J. Phys. Chem. C 126, 11426, 2022; Lukens et al., Chemical Science, 2023; and Itoh et al., Journal of Luminescence, 2009).", "With spin–orbit coupling a gap in r²SCAN+U is usually too narrow, so it needn't be nearer the real one than the gap without.", "r²SCAN+U can choose the wrong magnetic order, or give one to a crystal that really has none."], "structure": {"cell": {"a": 7.117, "b": 9.054, "c": 12.75}, "sites": [["U", "8f", 0, 0.2082, 0.0698], ["P", "8f", 0, 0.1092, 0.3575], ["O", "4a", 0, 0, 0], ["O", "8f", 0, 0.0576, 0.6231], ["O", "8f", 0, 0.1407, 0.2412], ["O", "16g", 0.1689, 0.1827, 0.4147]], "relaxed_in": "r²SCAN+U (U = 1 eV on uranium)", "starting_structure": "a calculated one from the Materials Project"}, "ground_state": {"method": "r²SCAN+U", "program": "dft", "energy_above_hull_meV_per_atom": 0, "magnetic_order": "antiferromagnetic"}, "notes_on_the_results": {"notes": ["It was stopped before it finished."]}, "run_times": {"this_calculation": ["PBEsol+U single point, 2 runs (26 atoms, 24 k-points, spin-polarised): 80 s to 2.5 min each on 4 vCPUs (AMD EPYC).", "PBEsol+U single point (26 atoms, 96 k-points, spin-polarised): 91 s on 16 vCPUs (AMD EPYC).", "Drawing of randomly displaced supercells: 2 s on 4 vCPUs (AMD EPYC).", "PBEsol+U search for the lowest filling of the orbitals (26 atoms, 8 k-points, spin-polarised, light settings): 2.3 min on 4 vCPUs (AMD EPYC).", "r²SCAN+U single point, with its SCF unconverged, 21 runs (spin-polarised): from 11 min (78 atoms, 2×2×2 k-mesh) to 2.1 h (130 atoms, 2 k-points) on 16 vCPUs, summing to 9.4 h.", "r²SCAN+U single point, 24 runs (spin-polarised): from 5.3 min (78 atoms, 3 k-points) to 57 min (130 atoms, 6 k-points) on 16 vCPUs (AMD EPYC), summing to 8.7 h.", "r²SCAN+U single point, 29 runs (spin-polarised): from 15 min (78 atoms, 2×2×2 k-mesh) to 66 min (130 atoms, 6 k-points) on 32 vCPUs, summing to 15 h.", "PBEsol+U relaxation (26 atoms, 24 k-points, spin-polarised, 8 steps): 1.8 min on 16 vCPUs (AMD EPYC).", "PBEsol+U single point with band energies, 3 runs (26 atoms, 96 k-points, spin-polarised): from 71 s (bands at 10 k-points) to 1.7 min (bands at 55 k-points) on 16 vCPUs (AMD EPYC), summing to 4.3 min.", "PBEsol+U DFPT permittivity and Born charges with their ground state (26 atoms, 24 k-points, 96-point k-mesh for the field's response in a reduced basis, spin-polarised): 5.0 min on 16 vCPUs (AMD EPYC).", "Together these used 784 vCPU-hours."]}}